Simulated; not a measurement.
{"formula": "Ba2CeUO6", "space_group": "C2/m", "property": "orbital make-up of the electronic states", "method": {"name": "r²SCAN+U (U = 1 eV on Ce and 1 eV on uranium), with Löwdin's projections of the states", "program": "dft", "known_error": "We haven't tested it with a U on an f shell, and without a U another choice of orbitals often changes a share by 10 to 60% of itself, and typically moves a centre by 0.1 eV, or by 0.3 for an early metal's d and 0.7 for a metal's p."}, "notes": ["The DFT code projects the states on free atoms' orbitals, made orthogonal by Löwdin's method, and our own script averages over energy, so counts and shares are approximate.", "A shell's centre is the mean energy of the middle 80% of its filled states, over all its element's atoms, and its marks are the means around their 10% and 90% points. Its count includes its share of the bonds, so a formally empty shell has one too.", "What a shell has below the lowest energy that is counted, as in the 2s bands of N, O and F, is left out, so its count can be short.", "Energies are from the valence-band top, and states are counted down to −12 eV, or −17 for Ba 5p. A shell may have gaps between its marks, so its centre is a mean and needn't be a level. Weight in a distant band can pull a mark far out, and the centre too.", "The U lowers the filled states of the shell that it acts on and raises the empty ones, so these figures depend on its size.", "In reality the 5f states of U are much changed by spin–orbit coupling and by correlation, which are left out, so their figures are only a rough guide.", "The shares of the highest filled and the lowest empty state are means over any states that are degenerate with them. Those within 0.3 eV can differ, since a flatter band nearby can outweigh that state.", "The rest of the states lies in shells that aren't named, such as most elements' outer s, or in no orbital, as between the atoms. Most metals' empty p shells aren't projected on, so their neighbours' counts and shares take in part of that weight.", "The empty d shell of Ba is projected on for the shares, and not for the counts.", "The d shells of Ba, Ce and U are wide enough to take in part of the neighbours' states, so their weight in the filled states can be too high.", "These states are calculated without spin–orbit coupling, which would split Ba 5p and Ce 4f.", "The remaining notes are on the crystal's structure and ground state.", "The ground state's moments on uranium are the spins alone, without the orbital moments that spin–orbit coupling brings. The real moments on uranium, and their order, may be quite different, or they may vanish.", "In our tests on UO₂, CeO₂ and CeF₃, the gap in r²SCAN+U was about 1 to 3 eV too narrow (against the measured gaps in Chen and Kaltsoyannis, J. Phys. Chem. C 126, 11426, 2022; Lukens et al., Chemical Science, 2023; and Itoh et al., Journal of Luminescence, 2009).", "With spin–orbit coupling a gap in r²SCAN+U is usually too narrow, so it needn't be nearer the real one than the gap without.", "r²SCAN+U can choose the wrong magnetic order, or give one to a crystal that really has none."], "caution": "The crystal's structure or ground state is in some doubt; see the notes after the results.", "values": {"filled_shells": {"Ba 5p": {"electrons_per_atom": 5.9, "centre_eV": -13.72, "lower_mark_eV": -13.9, "upper_mark_eV": -13.1}, "Ce 5d": {"electrons_per_atom": 1.2, "centre_eV": -4.94, "lower_mark_eV": -5.9, "upper_mark_eV": -3.7}, "Ce 4f": {"electrons_per_atom": 1.2, "centre_eV": -0.43, "lower_mark_eV": -3.9, "upper_mark_eV": 0.0}, "U 6d": {"electrons_per_atom": 1.6, "centre_eV": -5.36, "lower_mark_eV": -5.9, "upper_mark_eV": -4.8}, "U 5f": {"electrons_per_atom": 2.6, "centre_eV": -3.15, "lower_mark_eV": -4.7, "upper_mark_eV": -1.6}, "O 2p": {"electrons_per_atom": 4.8, "centre_eV": -4.36, "lower_mark_eV": -5.6, "upper_mark_eV": -3.3}}, "shares_within_0.3_eV_of_the_valence_band_top_percent": {"Ce 4f": 99, "Ba 5d": 1}, "shares_within_0.3_eV_of_the_conduction_band_bottom_percent": {"U 5f": 79, "Ce 5d": 7, "O 2p": 5, "Ba 5d": 5, "Ce 4f": 1, "the rest": 2}, "shares_of_the_highest_filled_state_percent": {"Ce 4f": 99}, "shares_of_the_lowest_empty_state_percent": {"U 5f": 74, "Ce 5d": 12, "Ba 5d": 7, "O 2p": 5, "the rest": 2}}, "structure": {"cell": {"a": 10.81, "b": 6.254, "c": 6.317, "beta": 125.32}, "sites": [["Ba", "4i", 0.2489, 0, 0.7374], ["Ce", "2a", 0, 0, 0], ["U", "2d", 0, 0.5, 0.5], ["O", "4i", 0.2639, 0, 0.1745], ["O", "8j", 0.0508, 0.2596, 0.3144]], "relaxed_in": "r²SCAN+U (U = 1 eV on Ce and 1 eV on uranium)", "starting_structure": "a guess, made by putting other elements into another crystal's structure, and relaxing or resizing it with learned potentials"}, "ground_state": {"method": "r²SCAN+U", "program": "dft", "energy_above_hull_meV_per_atom": 0, "magnetic_order": "ferrimagnetic"}, "notes_on_the_results": {"notes": ["The highest energy at which Ba 5p holds most of the states is −13.53 eV, and the next band begins 7.35 eV above that.", "The remaining notes are on the crystal's structure and ground state.", "The crystal's relaxation began in space group P-1 with 10 atoms in the primitive cell, and ended within 0.03 Å of the higher symmetry of space group C2/m.", "The electrons with a U may settle in several states, and this is the lowest that a search found in this cell."]}, "run_times": {"this_property": ["r²SCAN+U single point with density of states, 2 runs (10 atoms, 150 k-points, 1,573-point k-mesh for the density of states, spin-polarised): 1.8 to 2.5 min each on 16 vCPUs (AMD EPYC).", "Of these, the runs added for the analysis of the shells (methods run: r²SCAN+U) used 39 vCPU-minutes.", "Of these, the runs added for the analysis of the band edges (methods run: r²SCAN+U) used 28 vCPU-minutes.", "A calculation may also rest on runs that weren't added for it."]}}